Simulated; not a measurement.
{"formula": "Ag5BiSe4", "space_group": "Immm", "property": "refractive index and optical absorption", "method": {"name": "r²SCAN by independent particles, moved to HSE06's gap, without excitons, local fields, phonons or spin–orbit coupling", "program": "dft", "known_error": "In our tests on 54 crystals with direct gaps over 1.2 eV, it missed the refractive index measured below the gap by 3% on average, while Abbe numbers were about a quarter too high, and absorption near the edge was often only half the measured."}, "notes": ["The onsets share the error of HSE06's gap. In our tests on 56 compounds of Tl, Pb or Bi, HSE06 without spin–orbit coupling missed the measured gap by 0.5 eV on average, and was usually too wide.", "Coordinates of k are in the reciprocal axes of the conventional cell.", "The remaining notes are on the crystal's structure and ground state.", "The ground state's two gaps alone don't show whether spin–orbit coupling has inverted the bands.", "r²SCAN puts Cu's and Ag's filled d levels too high, so such a compound's gap is typically 0.6 to 1.1 eV too narrow, and can close.", "With spin–orbit coupling a gap in r²SCAN is usually too narrow, unless the bands are inverted, so it needn't be nearer the real one than the gap without."], "caution": "Some of these results are doubtful; see the notes after them.", "structure": {"cell": {"a": 4.201, "b": 7.877, "c": 14.609}, "sites": [["Ag", "2a", 0, 0, 0], ["Ag", "8l", 0, 0.2338, 0.3161], ["Bi", "2d", 0.5, 0, 0.5], ["Se", "4h", 0, 0.2701, 0.5], ["Se", "4j", 0.5, 0, 0.2974]], "relaxed_in": "r²SCAN", "starting_structure": "a calculated one from the Alexandria database"}, "values": {"refractive_index_at_long_wavelengths": 3.6, "electronic_permittivity": 13.0, "refractive_index_at_589_nm": 4.26, "refractive_index_at_589_nm_by_polarisation": {"along a": 4.42, "along b": 4.27, "along c": 4.11}, "birefringence_at_long_wavelengths": 0.539, "birefringence_at_589_nm": 0.305, "abbe_number": null, "onset_of_direct_absorption_at_1_per_μm_eV": 0.83, "onset_above_band_gap_eV": 0.19, "onset_of_direct_absorption_at_10_per_μm_eV": 1.62, "direct_absorption_at_589_nm_per_μm": 16, "efficiency_of_an_ideal_solar_cell_0.5_μm_thick_by_direct_absorption_percent": 17.2}, "ground_state": {"method": "r²SCAN", "program": "dft", "energy_above_hull_meV_per_atom": 65, "magnetic_order": "none"}, "notes_on_the_results": {"notes": ["Every transition is moved up by 0.46 eV, which makes the least direct gap 0.82 eV, as in HSE06. The band gap in HSE06 is 0.63 eV, and without phonons nothing is absorbed between the two.", "The transition across r²SCAN's least direct gap, at a point near k = (0, 0, 0.31), is allowed: its Kane energy 2|p|²/m is 1.7 eV, as a mean over polarisations (5.2 along a, 0.00 along b and 0.00 along c).", "Some polarisation reaches 1 per μm at 0.82 eV, and at 1.34 eV all of them do, a spread of 0.52 eV. By axis, it is first reached at 0.82 eV along a, 1.26 eV along b and 1.34 eV along c.", "Up to 8 eV, the mean ε₂, smoothed, has peaks of 2.8 at 1.0 eV and 19 at 2.6 eV.", "Light of 589 nm lies above the direct gap, so the index there is the real part of a complex one, which we haven't tested and which can change fast with the wavelength. The mean index rises by 0.2365 from 656 to 486 nm, for an Abbe number of 13.8, which doesn't count, since the crystal absorbs at or near those wavelengths.", "Sunlight (AM1.5G) offers 61.2 mA/cm² above the band gap of 0.63 eV, of which a film 500 nm thick on a mirror, with no reflection at its front, absorbs 52.3. With only the radiative loss of a perfect absorber with that gap, a film's efficiency would be 17.2%. That is as uncertain as the absorption near the edge.", "The shift exceeds the gap that it corrects, so the strength of the absorption near the edge is uncertain. If p, d or f levels of Bi form a band edge, spin–orbit coupling mixes them, which can shrink the spread between polarisations.", "Spin–orbit coupling, which is left out, narrows the least direct gap by 0.18 eV, and may move the onsets by as much. A solar cell's efficiency could be far from this one.", "Spin–orbit coupling may invert these bands, which would make this spectrum's edge false."]}, "run_times": {"this_property": ["HSE06 single point with band energies, 3 runs (10 atoms, 80 k-points): from 2.1 min (bands at 7 k-points) to 5.6 min (bands at 4 k-points) on 16 vCPUs, summing to 12 min.", "HSE06 single point (10 atoms, 80 k-points): 1.7 min on 16 vCPUs (AMD EPYC).", "r²SCAN single point with independent-particle optics, 2 runs (10 atoms, 135 k-points): 18 s (1 k-point for the optics, 14 empty bands) and 6.5 min (45 empty bands) on 4 vCPUs (AMD EPYC).", "Together these used 4.2 vCPU-hours."]}}